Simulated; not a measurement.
{"formula": "BaCaAg2Zn2", "space_group": "P-3m1", "property": "orbital make-up of the electronic states", "method": {"name": "r²SCAN, with Löwdin's projections of the states", "program": "our DFT code", "known_error": "In our tests on 61 crystals, our DFT code and VASP agreed within 0.05 eV on a centre and 1 point on a share nine times in ten, but another choice of orbitals often changes a share by 10 to 60% of itself, and typically moves a centre by 0.1 eV, or by 0.3 for an early metal's d and 0.7 for a metal's p."}, "notes": ["Our DFT code projects the states on free atoms' orbitals, made orthogonal by Löwdin's method, and our own script averages over energy, so counts and shares are approximate.", "A shell's centre is the mean energy of the middle 80% of its filled states, over all its element's atoms, and its marks are the means around their 10% and 90% points. Its count includes its share of the bonds, so a formally empty shell has one too.", "In our tests against measurement (in arXiv:1505.05245 and arXiv:2007.11150), r²SCAN put the d states of Zn and Cd 1.6 to 3.2 eV too high.", "Energies are from the Fermi level, and states are counted down to −12 eV, or −17 for Ba 5p and Zn 3d. A shell may have gaps between its marks, so its centre is a mean and needn't be a level. Weight in a distant band can pull a mark far out, and the centre too.", "Densities of states are of both spins, and are converged to about 5%, except beside narrow peaks and in dips. Those at the Fermi level are averaged over about 0.1 eV, so beside a steep edge they take in its tail.", "The empty d shells of Ba and Ca are projected on for the shares, and not for the counts.", "The d shells of Ba and Ca are wide enough to take in part of the neighbours' states, so their weight at the Fermi level can be too high.", "These states are calculated without spin–orbit coupling, which would split Ba 5p."], "caution": "Some of these results are doubtful; see the notes after them.", "structure": {"cell": {"a": 4.666, "c": 8.108}, "sites": [["Ba", "1a", 0, 0, 0], ["Ca", "1b", 0, 0, 0.5], ["Ag", "2d", "1/3", "2/3", 0.2999], ["Zn", "2d", "1/3", "2/3", 0.6994]], "relaxed_in": "r²SCAN", "starting_structure": "a calculated one from the Alexandria database"}, "values": {"filled_shells": {"Ba 5p": {"electrons_per_atom": 6.0, "centre_eV": -14.17, "lower_mark_eV": -14.3, "upper_mark_eV": -14.1}, "Ag 4d": {"electrons_per_atom": 9.9, "centre_eV": -5.08, "lower_mark_eV": -5.7, "upper_mark_eV": -4.6}, "Zn 3d": {"electrons_per_atom": 10.0, "centre_eV": -7.46, "lower_mark_eV": -7.5, "upper_mark_eV": -7.3}}, "states_at_the_fermi_level_per_eV_per_atom": 0.6, "mean_states_per_eV_per_atom_in_ranges_from_the_fermi_level": {"−1.5 to 0 eV": 0.38, "−0.3 to 0 eV": 0.57, "0 to 0.3 eV": 0.62, "0 to 1.5 eV": 0.64}, "shares_at_the_fermi_level_percent": {"Ba 5d": 27, "Ca 3d": 15, "Ag 4d": 2, "the rest": 55}, "states_at_the_fermi_level_per_eV_per_atom_of_its_element": {"Ba 5d": 0.98, "Ca 3d": 0.56, "Ag 4d": 0.029, "Zn 3d": 0.004}}, "ground_state": {"method": "r²SCAN", "program": "our DFT code", "energy_above_hull_meV_per_atom": 32, "magnetic_order": "none"}, "notes_on_the_results": {"notes": ["Within 1.5 eV of the Fermi level the density of states, per eV and atom and averaged over about 0.1 eV, is highest (0.94) at +0.40 eV. It stays above half of that from −0.33 to +1.28 eV. Within 1.5 eV of the Fermi level it is lowest (0.26) at −1.30 eV.", "The rest of the states lies in shells that aren't named, such as most elements' outer s, or in no orbital, as between the atoms. At the Fermi level it is so large that the named shells are a poor description. Most metals' empty p shells aren't projected on, so their neighbours' counts and shares take in part of that weight."]}, "run_times": {"this_property": ["Our DFT code, r²SCAN single point with density of states, 2 runs (6 atoms, 405 k-points, 2,048-point k-mesh for the density of states): 12 to 13 s each on 16 vCPUs (AMD EPYC).", "Of these, the runs added for the analysis of the shells (methods run: r²SCAN) used 3.2 vCPU-minutes.", "Of these, the runs added for the analysis of the Fermi level (methods run: r²SCAN) used 3.5 vCPU-minutes.", "A calculation may also rest on runs that weren't added for it."]}}